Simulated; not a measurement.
{"formula": "NiFeNbO4F2", "space_group": "Pm", "property": "Bader charges", "method": {"name": "r²SCAN+U (U = 2.4 eV on Ni and 2.5 eV on Fe), with Bader's analysis of the density", "program": "our DFT code", "known_error": "In our tests on over 100 crystals, our DFT code's and VASP's mean charges of an element differed by 0.01 e in the median, and by about 0.3 e at most, in perchlorates, where our DFT code's match a calculation with all the electrons."}, "notes": ["Sites are numbered by element in the order of the structure's list, and are given only where an element's atoms differ by 0.05 e or more.", "A Bader charge is not an oxidation state: in a salt it's usually smaller, and in an alloy it also counts how the atoms share the space.", "Our own script averages the atoms' charges, and gives any maximum of the density on a bond between two like atoms of a non-metal or metalloid to those atoms.", "The remaining notes are on the crystal's structure and ground state.", "In our tests on oxides, the gap in r²SCAN with a U missed measured ones by 0.5 eV on average, and was about as often too wide as too narrow.", "r²SCAN+U can choose the wrong magnetic order, or give one to a crystal that really has none."], "values": {"mean_charges_e": {"Ni": 1.49, "Fe": 1.99, "Nb": 2.87, "O": -1.21, "F": -0.77}, "charges_of_unlike_sites_e": {"O1": -1.24, "O2": -1.23, "O3": -1.19, "O4": -1.21, "O5": -1.17, "O6": -1.14, "O7": -1.24, "O8": -1.22}, "mean_basin_volumes_Å3": {"Ni": 8.8, "Fe": 7.7, "Nb": 9.0, "O": 12.7, "F": 12.3}}, "structure": {"cell": {"a": 4.686, "b": 3.07, "c": 14.023, "beta": 90.35}, "sites": [["Ni", "1a", 0, 0, 0], ["Ni", "1b", 0.4931, 0.5, 0.8321], ["Fe", "1a", 0.9708, 0, 0.6538], ["Fe", "1a", 0.9786, 0, 0.3204], ["Nb", "1b", 0.4832, 0.5, 0.1567], ["Nb", "1b", 0.4764, 0.5, 0.4912], ["O", "1a", 0.3005, 0, 0.2295], ["O", "1a", 0.2993, 0, 0.5651], ["O", "1a", 0.69, 0, 0.1017], ["O", "1a", 0.6852, 0, 0.4361], ["O", "1b", 0.1903, 0.5, 0.3996], ["O", "1b", 0.2021, 0.5, 0.0633], ["O", "1b", 0.7922, 0.5, 0.2669], ["O", "1b", 0.7918, 0.5, 0.6], ["F", "1a", 0.2948, 0, 0.8932], ["F", "1a", 0.6967, 0, 0.7649], ["F", "1b", 0.1833, 0.5, 0.7299], ["F", "1b", 0.7973, 0.5, 0.9303]], "relaxed_in": "r²SCAN+U (U = 2.4 eV on Ni and 2.5 eV on Fe)", "starting_structure": "a calculated one from the Materials Project"}, "ground_state": {"method": "r²SCAN+U", "program": "our DFT code", "energy_above_hull_meV_per_atom": 33, "magnetic_order": "antiferromagnetic"}, "run_times": {"this_property": ["Our DFT code, r²SCAN+U single point with Bader charges (36 atoms, 100 k-points, spin-polarised): 5.5 min on 16 vCPUs (AMD EPYC)."]}}